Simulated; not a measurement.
{"formula": "B8O", "space_group": "C2/m", "property": "Bader charges", "method": {"name": "r²SCAN, with Bader's analysis of the density", "program": "our DFT code", "known_error": "In our tests on over 100 crystals, our DFT code's and VASP's mean charges of an element differed by 0.01 e in the median, and by about 0.3 e at most, in perchlorates, where our DFT code's match a calculation with all the electrons."}, "notes": ["Sites are numbered by element in the order of the structure's list, and are given only where an element's atoms differ by 0.05 e or more.", "A Bader charge is not an oxidation state: in a salt it's usually smaller, and in an alloy it also counts how the atoms share the space.", "Our own script averages the atoms' charges, and gives any maximum of the density on a bond between two like atoms of a non-metal or metalloid to those atoms.", "The remaining notes are on the crystal's structure and ground state.", "The gap in r²SCAN is typically 20 to 30% too narrow, by our tests."], "values": {"mean_charges_e": {"B": 0.21, "O": -1.67}, "charges_of_unlike_sites_e": {"B1": 0.13, "B2": -0.05, "B3": 0.43, "B4": 0.13, "B5": 0.43, "B6": 0.43, "B7": 0.13, "B8": 0.09, "B9": 0.43, "B10": 0.13, "B11": 0.09, "B12": -0.06, "B13": 0.43, "B14": 0.09}, "mean_basin_volumes_Å3": {"B": 6.9, "O": 11.2}}, "structure": {"cell": {"a": 14.73, "b": 10.578, "c": 5.125, "beta": 92.62}, "sites": [["B", "4i", 0.0006, 0, 0.3353], ["B", "4i", 0.1058, 0, 0.8588], ["B", "4i", 0.3989, 0, 0.1227], ["B", "4i", 0.4998, 0, 0.6645], ["B", "8j", 0.031, 0.1307, 0.8576], ["B", "8j", 0.0307, 0.3682, 0.8593], ["B", "8j", 0.0836, 0.4168, 0.1685], ["B", "8j", 0.0857, 0.0833, 0.1616], ["B", "8j", 0.149, 0.2488, 0.6216], ["B", "8j", 0.1662, 0.1675, 0.3301], ["B", "8j", 0.1677, 0.3368, 0.3302], ["B", "8j", 0.2147, 0.1088, 0.6409], ["B", "8j", 0.2202, 0.382, 0.6402], ["B", "8j", 0.2493, 0.2462, 0.8355], ["O", "4i", 0.309, 0, 0.2363], ["O", "8j", 0.0597, 0.2499, 0.7387]], "relaxed_in": "r²SCAN", "starting_structure": "a calculated one from the Materials Project"}, "ground_state": {"method": "r²SCAN", "program": "our DFT code", "energy_above_hull_meV_per_atom": 23, "magnetic_order": "none"}, "run_times": {"this_property": ["Our DFT code, r²SCAN single point with Bader charges (54 atoms, 96 k-points): 52 s on 16 vCPUs (AMD EPYC)."]}}